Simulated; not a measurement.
{"formula": "FeCr2O4", "space_group": "Fd-3m", "property": "the elastic constants, and the bulk, shear and Young's moduli", "method": {"name": "small strains, starting from the crystal as relaxed in RPBE", "program": "our DFT code", "run_in": "RPBE", "as_run": ["Our DFT code strained the relaxed crystal, in RPBE."], "in_general": "The cell is strained slightly along each independent direction, its atoms are relaxed, and the elastic constants are read from the stresses, in the ground state's own method and magnetic order. The moduli are Hill's means for a dense polycrystal at 0 K. They say how a perfect crystal gives at first, and nothing of when it yields or breaks. Our DFT code, VASP or ABINIT gives the forces and stresses, and our own scripts fit the constants to them. Outside our DFT code they also relax the atoms, and they correct VASP's stress for its cutoff.", "caveats": ["The ground state's runs didn't search the filling of the open d or f shell, so a state of lower energy, perhaps with a gap, may have been missed."]}, "notes": ["Our DFT code strained the relaxed crystal, in RPBE."], "structure": {"origin_choice": 2, "cell": {"a": 8.477}, "sites": [["Fe", "8a", 0.125, 0.125, 0.125], ["Cr", "16d", 0.5, 0.5, 0.5], ["O", "32e", 0.2615, 0.2615, 0.2615]], "relaxed_in": "RPBE", "starting_structure": "a measured one from the Crystallography Open Database"}, "values": {"bulk_modulus_in_GPa": 163, "shear_modulus_in_GPa": 66, "Young's_modulus_in_GPa": 175}, "notes_on_the_results": {"notes": ["Elastic constants in GPa (atoms relaxed under strains of about 2%): C₁₁ = 226, C₁₂ = 131, C₄₄ = 82.8.", "A polycrystal, by Hill's mean: bulk modulus 163 GPa, shear modulus 66.3 GPa, Young's modulus 175 GPa, Poisson's ratio 0.32."]}, "run_times": {"this_calculation": ["Our DFT code, RPBE relaxation in a fixed cell for the elastic constants, 3 runs (14 atoms, 12×12×12 k-mesh, spin-polarised): from 9 s (2 steps) to 2.9 min (5 steps) on 16 vCPUs (AMD EPYC), summing to 5.8 min."]}}